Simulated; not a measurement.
{"formula": "K3Na3SrI8", "space_group": "R-3m", "property": "relaxed structure and formation energy", "method": {"name": "r²SCAN+rVV10", "program": "our DFT code"}, "notes": ["A learned potential took the relaxation's first steps, and DFT finished it. No distortion of lower symmetry was looked for, except any that an order of spins or orbitals brings, so the crystal may be unstable against one.", "The values with spin–orbit coupling rest on a further run, with no atom moved. All the others leave it out. In our tests on six compounds, our DFT code and VASP differed by 0.01 eV per atom on average in the coupling's effect on the formation energy.", "The hull is built from a list of measured and predicted phases of these elements, in the same method. Most of those were relaxed by a learned potential and then loosely by DFT, which in a few left the potential's cell as it was.", "A label such as I1 counts that element's sites, in the structure's order.", "The formation energy is relative to bcc K, bcc Na, fcc Sr (ferromagnetic in r²SCAN+rVV10, unlike the real metal; the moments lower that metal by about 8 meV per Sr atom) and solid I₂.", "Our list of phases has no other structure of this formula, so none was compared.", "The gap of a halide in r²SCAN+rVV10 is typically 25 to 35% too narrow, by our tests.", "With spin–orbit coupling a gap in r²SCAN+rVV10 is usually too narrow, so it needn't be nearer the real one than the gap without."], "values": {"formation_energy_eV_per_atom": -1.645, "energy_above_hull_meV_per_atom": 14, "cohesive_energy_eV_per_atom": 2.96, "band_gap_eV": 4.49, "gap_is_direct": true, "least_direct_gap_eV": 4.49, "density_g_per_cm3": 3.57, "volume_Å3_per_atom": 40.0, "magnetic_order": "none", "formation_energy_with_spin_orbit_eV_per_atom": -1.629, "band_gap_with_spin_orbit_eV": 4.16, "least_direct_gap_with_spin_orbit_eV": 4.16, "dimensions_of_bonding": 3, "is_polar": false, "nearest_neighbours_Å": {"Na–I": 3.23, "Sr–I": 3.28, "K–I": 3.47}, "neighbours": {"K": "6 I at 3.47 Å [KI₆ octahedron, angles 84 to 96°]", "Na": "6 I at 3.23 Å [NaI₆ octahedron]", "Sr": "6 I at 3.28 Å [SrI₆ octahedron]", "I1": "3 Na at 3.23 Å and 3 K at 3.47 Å", "I2": "2 Na at 3.23 Å, 1 Sr at 3.28 Å and 2 K at 3.47 Å"}, "lowest_mixture_of_other_formulas": [{"formula": "NaI", "space_group": "Fm-3m", "share_of_atoms": 0.4, "formation_energy_eV_per_atom": -1.472, "structure_is_from": "the Materials Project"}, {"formula": "KI", "space_group": "Fm-3m", "share_of_atoms": 0.333, "formation_energy_eV_per_atom": -1.693, "structure_is_from": "the Materials Project"}, {"formula": "KSr2I5", "space_group": "P2_1/c", "share_of_atoms": 0.267, "formation_energy_eV_per_atom": -1.896, "structure_is_from": "the Materials Project"}], "energy_above_that_mixture_meV_per_atom": 14}, "structure": {"cell": {"a": 9.315, "c": 23.951}, "sites": [["K", "9d", 0.5, 0, 0.5], ["Na", "9e", 0.5, 0, 0], ["Sr", "3a", 0, 0, 0], ["I", "6c", 0, 0, 0.2583], ["I", "18h", 0.1691, 0.8309, 0.0761]], "relaxed_in": "r²SCAN+rVV10", "before_relaxation": {"source": "a calculated one from the Alexandria database", "space_group": "R-3m", "cell": {"a": 9.524, "c": 24.636}, "sites": [["K", "9d", 0.5, 0, 0.5], ["Na", "9e", 0.5, 0, 0], ["Sr", "3a", 0, 0, 0], ["I", "6c", 0, 0, 0.2583], ["I", "18h", 0.166, 0.834, 0.0747]]}}, "notes_on_the_results": {"notes": ["Through its 6 I, Na shares edges with 4 Na and 2 Sr. Through its 6 I, Sr shares edges with 6 Na. That count leaves out K.", "No moments survive from a start with parallel spins.", "The band gap is direct, at Γ."], "on_the_method": {"known_error": "On compounds with a large volume per atom in our tests, it missed measured formation enthalpies by 0.06 eV per atom and volumes by 1.7% on average. Its competing phases and elements may have used any of our builds. Put on one zero, their energies agreed within 0.13 meV per atom in nine of ten, but about one magnetic run in fifty ended in another state."}}, "run_times": {"relaxation_and_ground_state": ["The learned potential PET-MAD, first guess at the structure, which DFT may not use (15 atoms): 11 s on 4 vCPUs (AMD EPYC).", "Our DFT code, r²SCAN+rVV10 single point, 2 runs (15 atoms, 16 k-points): 15 s and 33 s (spin-polarised) on 4 vCPUs (Intel Xeon).", "Our DFT code, r²SCAN+rVV10 relaxation, 2 runs (15 atoms): 11 s (16 k-points, 5 steps) and 13 s (4×4×4 k-mesh, 2 steps) on 16 vCPUs (Intel Xeon).", "Our DFT code, r²SCAN+rVV10 single point with band energies (15 atoms, 16 k-points, bands at 26 k-points): 16 s on 16 vCPUs (Intel Xeon).", "Our DFT code, r²SCAN+rVV10 single point with band energies (15 atoms, 16 k-points, bands at 3 k-points): 18 s on 4 vCPUs (Intel Xeon).", "Our DFT code, r²SCAN+rVV10+SOC single point with band energies, 2 runs (15 atoms, 16 k-points): 14 s (bands at 7 k-points) and 18 s (with a search for the band edges over many further k-points) on 16 vCPUs (Intel Xeon).", "Together these used 24 vCPU-minutes."]}}